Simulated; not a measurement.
{"formula": "Ta3SiN4", "space_group": "Pm-3m", "property": "plasma frequency and Fermi velocity", "method": {"name": "r²SCAN", "program": "The DFT code and BoltzTraP2 26.3.1", "known_error": "In our tests on 28 metals, its plasma frequencies missed the measured ones by 13% in the median and were mostly too high, most of all in the magnets Fe and FeSn, at 1.7 and 2.6 times the measured."}, "notes": ["BoltzTraP2 interpolated the bands from 110 irreducible k-points. The sums over the Fermi surface are at 300 K, without spin–orbit coupling. The plasma frequency is Drude's, unscreened. All electrons are taken to have one mean free path λ, which isn't calculated. Correlations that make electrons heavier are left out."], "values": {"plasma_frequency_eV": 8.95, "rms_fermi_velocity_1e5_m_per_s": 9.6, "resistivity_times_mean_free_path_1e-16_ohm_m2": 6.04}, "structure": {"cell": {"a": 4.391}, "sites": [["Ta", "3c", 0, 0.5, 0.5], ["Si", "1a", 0, 0, 0], ["N", "1b", 0.5, 0.5, 0.5], ["N", "3d", 0.5, 0, 0]], "relaxed_in": "r²SCAN", "starting_structure": "an ordered model of a disordered alloy, made by putting other elements into a structure from the Materials Project or the Crystallography Open Database and relaxing it with the learned potential PET-OMat"}, "ground_state": {"method": "r²SCAN", "program": "dft", "energy_above_hull_meV_per_atom": 782, "magnetic_order": "none"}, "run_times": {"this_property": ["r²SCAN single point with band energies, 3 runs (8 atoms, 500 k-points): from 7 s (bands at 44 k-points) to 16 s (bands at 320 k-points) on 4 vCPUs (AMD EPYC), summing to 31 s.", "BoltzTraP2, band interpolation and Boltzmann transport, 2 runs (8 atoms, 7 bands): 11 s (44 irreducible k-points) and 11 s (110 irreducible k-points) on 4 vCPUs (AMD EPYC).", "Together these used 3.5 vCPU-minutes."]}}